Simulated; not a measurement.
{"conductor": "TiSi2 (C54)", "space_group": "Fddd", "boundary": "(032) twin boundary", "disorientation_deg": 66, "series": ["The resistance of grain boundaries in TiSi2 (C54): twins by 180° about the boundary's normal", "The resistance of the (032) twin boundary in C54 conductors"], "method": "Landauer transmission at zero bias between two semi-infinite perfect crystals, from plane-wave PAW DFT in our DFT code, in r²SCAN, PBEsol and LDA, all on one structure. The junction's potential comes from a slab of 255 atoms, with about 15 Å or more of each crystal, k-points that span 57 Å or more, Fermi–Dirac occupations at 300 K and no search for lower electronic states. Each crystal's potential comes from a bulk run of its own. The plane waves fade out smoothly around 360 eV in r²SCAN, 330 eV in PBEsol and 360 eV in LDA. The conductance per area, G, is averaged over the electrons' energies at 300 K, with the atoms at rest, and is summed over 672 inequivalent k-points in r²SCAN, which the program refined. With G₁ and G₂ the perfect crystals' ballistic conductances, the specific resistance is 1/G − (1/G₁ + 1/G₂)/2, a formula that takes the arriving electrons' directions to be randomised. G is both spins' sum, as if they mixed freely in the crystals. 1 fΩ m² is 10⁻¹⁵ Ω m². In r²SCAN, PBEsol and LDA we left out the program's second self-consistent run, at 300 K and on refined k-points.", "structure_found_by": "The clean boundary is flat, ordered and at 0 K. 592 trials on interatomic potentials, ranked by the learned potential PET-MAD, proposed its forms, at the crystal's own composition. r²SCAN relaxed the best in a periodic bicrystal, whose boundaries are about 13 Å apart, and this is the lowest that ended soundly, or the simplest that ties with it. It was then set between two perfect crystals at r²SCAN's lattice, which were held at the offset of that bicrystal's grains, and r²SCAN relaxed the 19 Å between them again, in a slab with about 7 Å or more of each.", "tests": "On 15 ordered grain boundaries in 11 conductors, 25 Å of each crystal in the slab changed the resistance by at most 0.5%. Relaxing a region about 10 Å thicker around each of those boundaries changed its resistance by at most 2%. As a second code, SIESTA with TBtrans repeated 200 of our smaller ordered boundaries in PBEsol, on the same structures and by the same formula. Of those, 95 had a guest, and 183 were drawn at random. It gave no result on 2 more. Our DFT code's whole resistance differed from SIESTA's by a median 1.3%, and by at most 20%.", "lab_check": "We found no usable measurement of the resistance of a boundary or fault in such a compound. On elemental metals' clean boundaries this method missed its lab check, as in earlier studies, since real polycrystals resisted up to several times as much.", "doubts": ["Some of these results are doubtful; see the notes after them."], "results": {"r²SCAN": {"specific_resistance_fOhm_m2": 1.84, "conductance_per_fOhm_m2": 0.2891, "perfect_crystal's_ballistic_conductance_per_fOhm_m2": 0.617, "percent_of_channels_reflected": 53.2, "specific_resistance_by_spin_fOhm_m2": {"up": 3.47, "down": 3.91}, "program's_estimate_of_the_k_sum's_error_in_the_conductance_percent": 0.9}, "PBEsol": {"specific_resistance_fOhm_m2": 1.77, "conductance_per_fOhm_m2": 0.2945, "perfect_crystal's_ballistic_conductance_per_fOhm_m2": 0.617, "percent_of_channels_reflected": 52.2, "specific_resistance_by_spin_fOhm_m2": {"up": 3.55, "down": 3.55}, "program's_estimate_of_the_k_sum's_error_in_the_conductance_percent": 0.9}, "LDA": {"specific_resistance_fOhm_m2": 1.78, "conductance_per_fOhm_m2": 0.2937, "perfect_crystal's_ballistic_conductance_per_fOhm_m2": 0.616, "percent_of_channels_reflected": 52.4, "specific_resistance_by_spin_fOhm_m2": {"up": 3.57, "down": 3.57}, "program's_estimate_of_the_k_sum's_error_in_the_conductance_percent": 0.9}}, "range_across_methods_as_percent_of_their_mean": 3.6, "resistivity_that_one_such_boundary_across_a_line_every_10_nm_would_add_uOhm_cm": {"r²SCAN": 18.4, "PBEsol": 17.7, "LDA": 17.8}, "copper_calculated_likewise": {"boundary": "Σ5 (210)[001] symmetric tilt boundary", "specific_resistance_fOhm_m2": {"r²SCAN": 0.142, "PBEsol": 0.14, "LAK": 0.146}, "this_boundary's_over_that": {"r²SCAN": 13, "PBEsol": 13}}, "the_boundary": {"about": "In r²SCAN, for the clean boundary in the periodic bicrystal. A bond joins unlike atoms within 3.47 Å. An atom is disturbed if its neighbours lie, as a root mean square, over a tenth of the shortest bond from their places in either grain.", "lattice_constants_A": [4.779, 8.228, 8.521], "energy_J_m2": 1.231, "excess_volume_A3_per_A2": 0.11, "repeat's_area_A2": 72.6, "the_boundary's_plane_is": "no mirror or glide plane", "disturbed_atoms_per_nm2": 34.4, "net_bonds_missing_per_nm2": 8.3, "shortest_distances_A": {"bicrystal": {"Si–Si": 2.38, "Si–Ti": 2.51, "Ti–Ti": 2.65}, "bulk": {"Si–Si": 2.52, "Si–Ti": 2.55, "Ti–Ti": 3.19}}}, "its_electrons": {"method": "r²SCAN", "percent_reflected_at_0.15_eV_below_the_Fermi_level_at_it_and_0.15_eV_above": [54, 53, 52], "least_and_most_Bader_charge_e": {"between_the_crystals": {"Si": [-0.85, -0.38], "Ti": [1.11, 1.25]}, "in_the_lower_crystal": {"Si": -0.62, "Ti": 1.24}}, "least_and_most_moment_muB": {"Si": [0.0, 0.01], "Ti": [-0.12, 0.22]}}, "structure": {"repeat_in_the_plane_A": [[4.7789, 0.0, 0.0], [-2.3894, 15.2015, 0.0]], "lower_crystal": {"fills_the_heights_below_A": 3.224, "vectors_A": [[-4.7789, 0.0, 0.0], [-2.3894, -15.2015, 0.0], [0.0, 5.8094, 1.1531]], "atoms_A": [["Ti", 1.26, 6.923, 9.278], ["Ti", 0.065, 7.601, 6.395], ["Si", -1.129, 7.555, 2.388], ["Si", -1.129, 9.002, 4.637], ["Si", 0.065, 6.098, 4.06], ["Si", 0.065, 9.104, 8.73]]}, "atoms_between_A": [["Si", 3.649, 3.194, 3.482], ["Ti", 1.258, 8.282, 3.518], ["Si", -1.131, 13.364, 3.54], ["Si", 0.067, 6.1, 4.06], ["Ti", 2.453, 11.185, 4.089], ["Si", 2.456, 1.067, 4.122], ["Si", -1.134, 9.004, 4.634], ["Ti", 1.261, 14.087, 4.666], ["Si", 1.254, 3.969, 4.689], ["Si", 0.06, 11.911, 5.216], ["Ti", 0.065, 1.781, 5.231], ["Si", 2.456, 6.877, 5.264], ["Si", -1.126, 14.803, 5.791], ["Ti", 3.645, 4.691, 5.804], ["Si", 1.253, 9.79, 5.844], ["Si", 2.449, 2.505, 6.35], ["Ti", 0.063, 7.606, 6.389], ["Si", 2.446, 12.687, 6.433], ["Si", 1.254, 5.418, 6.922], ["Ti", -1.133, 10.513, 6.977], ["Si", 3.647, 0.383, 7.003], ["Si", 2.445, 8.342, 7.517], ["Si", 0.068, 3.278, 7.545], ["Ti", 0.054, 13.407, 7.582], ["Si", 1.252, 11.219, 8.102], ["Si", 3.624, 6.204, 8.11], ["Ti", 1.262, 1.108, 8.13], ["Si", 2.449, 14.121, 8.67], ["Ti", 2.451, 4.025, 8.699], ["Si", 0.039, 9.099, 8.716], ["Si", 3.657, 1.828, 9.2], ["Ti", 1.236, 6.939, 9.245], ["Si", -1.141, 12.01, 9.384], ["Si", 0.059, 4.759, 9.738], ["Ti", 2.428, 9.813, 9.894], ["Si", 0.066, 14.962, 9.955], ["Si", -1.171, 7.647, 10.423], ["Ti", 1.255, 12.738, 10.473], ["Si", 1.258, 2.657, 10.479], ["Si", 0.076, 10.425, 10.944], ["Si", 2.41, 5.542, 10.968], ["Ti", 0.075, 0.435, 10.974], ["Ti", 3.692, 3.35, 11.472], ["Si", -1.14, 13.389, 11.543], ["Si", 1.271, 8.313, 11.605], ["Ti", -0.008, 6.135, 12.089], ["Si", 2.508, 1.191, 12.124], ["Si", 2.362, 11.263, 12.206], ["Si", 1.195, 3.941, 12.791], ["Si", 1.195, 14.075, 12.791], ["Ti", -1.195, 9.086, 12.791], ["Si", 0.028, 11.263, 13.375], ["Si", -0.118, 1.191, 13.457], ["Ti", 2.398, 6.135, 13.492], ["Si", 1.118, 8.313, 13.976], ["Si", -1.249, 13.389, 14.038], ["Ti", 3.476, 3.35, 14.109], ["Ti", 2.315, 0.435, 14.607], ["Si", -0.021, 5.542, 14.613], ["Si", 2.313, 10.425, 14.638], ["Si", 1.132, 2.657, 15.103], ["Ti", 1.134, 12.738, 15.108], ["Si", 3.561, 7.647, 15.158], ["Si", 2.324, 14.962, 15.627], ["Ti", -0.039, 9.813, 15.688], ["Si", 2.33, 4.759, 15.843], ["Si", -1.248, 12.01, 16.197], ["Ti", 1.154, 6.939, 16.337], ["Si", 3.511, 1.828, 16.381], ["Si", 2.35, 9.099, 16.865], ["Ti", -0.062, 4.025, 16.882], ["Si", -0.06, 14.121, 16.911], ["Ti", 1.128, 1.108, 17.451], ["Si", 1.138, 11.219, 17.48], ["Si", 3.545, 6.204, 17.472], ["Ti", 2.335, 13.407, 18.0], ["Si", 2.322, 3.278, 18.036], ["Si", -0.055, 8.342, 18.065], ["Si", 3.521, 0.383, 18.578], ["Ti", -1.256, 10.513, 18.604], ["Si", 1.135, 5.418, 18.659], ["Si", -0.056, 12.687, 19.148], ["Ti", 2.326, 7.606, 19.192], ["Si", -0.06, 2.505, 19.231], ["Si", 1.136, 9.79, 19.737], ["Ti", 3.523, 4.691, 19.777], ["Si", -1.264, 14.803, 19.79], ["Si", -0.067, 6.877, 20.318], ["Ti", 2.325, 1.781, 20.35], ["Si", 2.329, 11.911, 20.366], ["Si", 1.135, 3.969, 20.893], ["Ti", 1.128, 14.087, 20.916], ["Si", -1.256, 9.004, 20.947], ["Si", -0.066, 1.067, 21.459], ["Ti", -0.064, 11.185, 21.492], ["Si", 2.323, 6.1, 21.522], ["Si", -1.259, 13.364, 22.041], ["Ti", 1.132, 8.282, 22.063], ["Si", 3.52, 3.194, 22.099]], "upper_crystal": {"fills_the_heights_above_A": 22.357, "vectors_A": [[4.7789, 0.0, 0.0], [2.3894, 15.2015, 0.0], [0.0, -5.8094, 1.1531]], "atoms_A": [["Ti", 1.129, 8.279, 22.069], ["Ti", 2.324, 7.601, 19.186], ["Si", 3.519, 7.647, 15.179], ["Si", 3.519, 6.199, 17.427], ["Si", 2.324, 9.104, 16.851], ["Si", 2.324, 6.098, 21.521]]}}, "notes_on_the_results": {"doubts": ["In PBEsol and LDA: the program warned of lost moment."]}, "run_times": ["r²SCAN relaxation between two leads, in our DFT code (171 atoms): 614 s on 32 vCPUs (AMD EPYC).", "r²SCAN transmission in our DFT code (255 atoms): 884 s on one H100.", "PBEsol transmission in our DFT code (255 atoms): 853 s on one H100.", "LDA transmission in our DFT code (255 atoms): 796 s on one H100."]}